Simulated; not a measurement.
{"formula": "K3ScCl6", "space_group": "P2_1/c", "property": "Bader charges", "method": {"name": "r²SCAN+rVV10, with Bader's analysis of the density", "program": "our DFT code", "known_error": "In our tests on over 100 crystals, our DFT code's and VASP's mean charges of an element differed by 0.01 e in the median, and by about 0.3 e at most, in perchlorates, where our DFT code's match a calculation with all the electrons."}, "notes": ["A Bader charge is not an oxidation state: in a salt it's usually smaller, and in an alloy it also counts how the atoms share the space.", "Our own script averages the atoms' charges, and gives any maximum of the density on a bond between two like atoms of a non-metal or metalloid to those atoms.", "The remaining notes are on the crystal's structure and ground state.", "The gap of a halide in r²SCAN+rVV10 is typically 25 to 35% too narrow, by our tests."], "values": {"mean_charges_e": {"K": 0.87, "Sc": 2.02, "Cl": -0.77}, "mean_basin_volumes_Å3": {"K": 21.1, "Sc": 9.6, "Cl": 32.9}}, "structure": {"cell": {"a": 12.721, "b": 7.522, "c": 12.113, "beta": 109.75}, "sites": [["K", "4e", 0.1072, -0.0287, 0.3726], ["K", "4e", 0.3162, 0.5575, 0.2661], ["K", "4e", 0.3197, 0.0765, 0.1096], ["Sc", "2a", 0, 0, 0], ["Sc", "2d", 0.5, 0, 0.5], ["Cl", "4e", 0.1042, 0.2156, 0.5852], ["Cl", "4e", 0.1065, 0.5214, 0.3639], ["Cl", "4e", 0.1431, 0.6781, 0.646], ["Cl", "4e", 0.3415, 0.1991, 0.3915], ["Cl", "4e", 0.3565, 0.7192, 0.0056], ["Cl", "4e", 0.4992, 0.6329, 0.8099]], "relaxed_in": "r²SCAN+rVV10", "starting_structure": "a calculated one from the Materials Project"}, "ground_state": {"method": "r²SCAN+rVV10", "program": "our DFT code", "energy_above_hull_meV_per_atom": 0, "magnetic_order": "none"}, "run_times": {"this_property": ["Our DFT code, r²SCAN+rVV10 single point with Bader charges (40 atoms, 36 k-points): 37 s on 16 vCPUs (AMD EPYC)."]}}